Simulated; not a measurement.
{"formula": "BaCd2CoF8", "space_group": "P2/m", "property": "refractive index and optical absorption", "method": {"name": "r²SCAN+U by independent particles, moved to HSE06's gap, without excitons, local fields, phonons or spin–orbit coupling", "program": "dft", "known_error": "We have no test on magnets, and in our tests on 54 other crystals with direct gaps over 1.2 eV, it missed the refractive index measured below the gap by 3% on average."}, "notes": ["In a magnet one shift for all transitions is crude, and those within an ion's own shell, which colour many such crystals, are missing.", "The onsets share the error of HSE06's gap. In our tests on 44 magnetic insulators of 3d metals, HSE06 missed the measured gap, mostly an edge of absorption, by 0.7 eV on average, and was usually too wide.", "The remaining notes are on the crystal's structure and ground state.", "In our tests on five chlorides and bromides, the gap in r²SCAN with a U was up to 1.5 eV too narrow. We have tested no fluoride, whose gap may be several eV too narrow.", "r²SCAN+U can choose the wrong magnetic order, or give one to a crystal that really has none."], "caution": "The crystal's structure or ground state is in some doubt; see the notes after the results.", "structure": {"cell": {"a": 4.598, "b": 7.321, "c": 5.335, "beta": 90.71}, "sites": [["Ba", "1a", 0, 0, 0], ["Cd", "2l", 0.5, 0.2688, 0.5], ["Co", "1b", 0, 0.5, 0], ["F", "2m", 0.4614, 0, 0.7323], ["F", "2n", 0.3518, 0.5, 0.7512], ["F", "4o", 0.1241, 0.2944, 0.2417]], "relaxed_in": "r²SCAN+U (U = 2.3 eV on Co)", "starting_structure": "a calculated one from the Alexandria database"}, "values": {"refractive_index_at_long_wavelengths": 1.56, "electronic_permittivity": 2.43, "refractive_index_at_589_nm": 1.57, "refractive_index_at_589_nm_by_polarisation": {"at 17° from a": 1.56, "at 18° from c": 1.57, "along b": 1.59}, "birefringence_at_long_wavelengths": 0.031, "birefringence_at_589_nm": 0.032, "abbe_number": 58, "onset_of_direct_absorption_at_1_per_μm_eV": 5.39, "onset_above_band_gap_eV": 1.79, "onset_of_direct_absorption_at_10_per_μm_eV": 6.56, "direct_absorption_at_589_nm_per_μm": 0, "efficiency_of_an_ideal_solar_cell_0.5_μm_thick_by_direct_absorption_percent": 0.0}, "ground_state": {"method": "r²SCAN+U", "program": "dft", "energy_above_hull_meV_per_atom": 94, "magnetic_order": "ferromagnetic", "kind_of_order_is_decided_in_this_method": false}, "notes_on_the_results": {"notes": ["Every transition is moved up by 0.85 eV, which makes the least direct gap 3.80 eV, as in HSE06. The band gap in HSE06 is 3.60 eV, and without a phonon or the flip of a spin nothing is absorbed between the two.", "The transition across r²SCAN+U's least direct gap, at Γ, is forbidden or nearly so: its Kane energy 2|p|²/m is under 0.01 eV. The first transition at that point whose mean Kane energy is 1 eV or more lies 2.00 eV higher.", "Direct absorption that is under 1 per μm, but can still matter in a thick piece, begins at the least direct gap of 3.80 eV.", "Some polarisation reaches 1 per μm at 4.89 eV, and at 5.64 eV all of them do, a spread of 0.75 eV. The first polarisation lies at 41° from c and the last at 41° from a, 89° apart. In between, the strongest absorption falls back to 0.84 per μm, at 5.05 eV.", "Up to 11 eV, the mean ε₂, smoothed by 0.1 eV, has peaks of 1.2 at 7.9 eV and 1.2 at 9.2 eV.", "The remaining notes are on the crystal's structure and ground state.", "The magnetic order is undecided, since the lowest states are too close to rank with confidence.", "The gap depends on the order: in r²SCAN+U and on the same k-points, another state, with opposed spins and no net moment, has a gap that is 0.09 eV wider."]}, "run_times": {"this_property": ["HSE06 single point with band energies (12 atoms, 40 k-points, bands at 6 k-points, spin-polarised): 60 s on 16 vCPUs (Intel Xeon).", "r²SCAN+U single point with independent-particle optics (12 atoms, 224 k-points, 112-point k-mesh for the optics, 112 bands, k·p interpolation between the k-points, spin-polarised): 38 s on 16 vCPUs (AMD EPYC).", "r²SCAN+U single point with independent-particle optics (12 atoms, 224 k-points, 1 k-point for the optics, 30 empty bands, spin-polarised): 22 s on 16 vCPUs (AMD EPYC).", "Together these used 32 vCPU-minutes."]}}